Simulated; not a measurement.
{"formula": "Cu2CoSiS4", "space_group": "Pmn2_1", "property": "magnetic ground state among collinear orders", "method": {"name": "r²SCAN", "program": "dft", "known_error": "On insulators without a U in our tests, it told rightly whether a magnet has a net moment or is an antiferromagnet in 124 of 135, missed measured ordered moments by 0.4 μB on average, and gave an order to 9 of 22 that really have none. Its competing phases and elements may have used any of our builds. Put on one zero, their energies agreed within 0.13 meV per atom in nine of ten, but about one magnetic run in fifty ended in another state."}, "notes": ["The moments are spins alone, and a site's is that within a sphere whose radius is about 0.4 of its atom's shortest bond.", "A label such as S1 counts that element's sites, in the structure's order."], "caution": "Some of these results are doubtful; see the notes after them.", "values": {"magnetic_order": "antiferromagnetic", "kind_of_order_is_decided_in_this_method": true, "net_moment_μB_per_formula_unit": 0.0, "site_moments_μB": {"Co": [2.27, -2.27], "S1": [0.04, -0.04], "S2": [0.05, -0.05], "S3": [0.03, -0.03]}, "list_of_orders": [{"order": "the ground state's order (spins opposed in half of the Co–Co pairs at 5.13 Å, all at 6.09 Å, all at 6.35 Å and all at 7.28 Å)", "energy_meV_per_magnetic_atom": -12.2}, {"order": "spins opposed in half of the Co–Co pairs at 5.13 Å, all at 6.09 Å, none at 6.35 Å and all at 7.28 Å", "energy_meV_per_magnetic_atom": -11.8}, {"order": "spins opposed in half of the Co–Co pairs at 5.13 Å, none at 6.09 Å, all at 6.35 Å and all at 7.28 Å", "energy_meV_per_magnetic_atom": -10.6}, {"order": "spins opposed in half of the Co–Co pairs at 5.13 Å, none at 6.09 Å, none at 6.35 Å and all at 7.28 Å", "energy_meV_per_magnetic_atom": -10.2}, {"order": "spins opposed in all of the Co–Co pairs at 5.13 Å, none at 6.09 Å, all at 6.35 Å and none at 7.28 Å", "energy_meV_per_magnetic_atom": -3.0}, {"order": "parallel spins", "energy_meV_per_magnetic_atom": 0}]}, "structure": {"cell": {"a": 7.284, "b": 6.354, "c": 6.088}, "sites": [["Cu", "4b", 0.2479, 0.1743, 0], ["Co", "2a", 0, 0.3458, 0.4861], ["Si", "2a", 0, 0.67, 0.9883], ["S", "2a", 0, 0.3551, 0.8653], ["S", "2a", 0, 0.6745, 0.342], ["S", "4b", 0.2404, 0.8338, 0.8722]], "relaxed_in": "r²SCAN", "starting_structure": "a calculated one from the Open Quantum Materials Database"}, "ground_state": {"method": "r²SCAN", "program": "dft", "energy_above_hull_meV_per_atom": 0}, "notes_on_the_results": {"notes": ["By their coarse meshes of k-points, the list's energies can be several meV off.", "Spins are opposed in half of the Co–Co pairs at 5.13 Å and in all at 6.09 Å. The spins form (111) layers 1.2 to 2.6 Å apart, two up and two down.", "This is the lowest state found from 11 collinear starts. The list's distances and energies, per Co, are from rougher runs with fewer k-points, on the structure relaxed from parallel spins. With the full k-points, and relaxed only where that promised a gain, this state lies 12.2 meV per Co below parallel spins. Relaxing this order promised next to no gain, so its structure is the one to which the parallel start relaxed. The list leaves out further states, from −3.5 up.", "Without a U, the gap in r²SCAN of a compound with moments on an open d shell can be several times too narrow."]}}